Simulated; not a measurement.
{"material": "ZrO2 with Ti on 25% of the cation sites, stress-free", "wanted": "its permittivity, stiffness and piezoelectric constants", "series": ["ZrO2 with n Ti on cation sites, in a cell of 32 formula units, stress-free: the number n changes", "Fluorite oxides with 8 Ti on cation sites, in a cell of 32 formula units, stress-free: the host changes", "ZrO2 with 8 X on cation sites, in a cell of 32 formula units, stress-free: the element X changes"], "method": "Plane-wave PAW DFT in our DFT code, at 0 K, in a neutral periodic cell of 32 formula units, Zr24Ti8O64, with a smooth cutoff centred at 570 eV (510 in HSE06). Structures were searched with the learned potential PET-MAD, and relaxed on the forces of r²SCAN+rVV10. The cations are in one fixed quasi-random arrangement. The search for the tetragonal phase leans against forms in which Hf and Zr lose their eighth bond, so such a form can lie lower. The cell's edges are relaxed and its angles held, but for the monoclinic one. Values in r²SCAN, PBEsol, LDA and HSE06 are each relaxed again in that functional, on its own lattice. Gaps are between the last filled and the first empty level on four k-points that include Γ, after a search for lower electronic states. Optical permittivities and Born charges are by perturbation theory, on k-points that our DFT code refines. The ions' harmonic response, the stiffness and the Berry phases are by finite differences on the k-point (¼, ¼, ¼), and in HSE06 on those four points.", "definitions": "Permittivities are relative and at fixed strain, stiffnesses are at fixed field, and piezoelectric constants are the proper ones. All are those of one domain, with no part from moving walls, hopping defects or a change of phase. Axes 1, 2 and 3 are x, y and z, which lie along or near each cell's a, b and c. In the polar phase a is the long axis, and c points along the polarisation as counted from the fluorite structure. The tetragonal phase has a cell like the fluorite's, and its fourfold axis is that of its largest shift, which is usually a. d33f is along c, with the plane across it clamped. A mean is a third of the trace. The effective polar frequency is that at which one vibration with all the Born charges' strength would give the ions' part of the permittivity. The shifts are means along axis 3, for a field or a strain along it, and linearity is tested only there. Coordinations are Hoppe's effective ones.", "known_errors": ["Mean errors of r²SCAN+rVV10 against measurements at room temperature, with marks that were set beforehand: monoclinic and polar fluorites' static permittivity, 17% on 4 values (mark 25%); bulk yttria-stabilised zirconia's static permittivity, 21% on 4 values (mark 20%) and 44% on 1 change with doping, which misses; doped tetragonal and cubic films' static permittivity, 41% on 6 values (mark 25%), which misses; yttria-stabilised zirconia's optical permittivity, 9% on 1 value (mark 10%).", "For HfO2 and its alloys alone, the sizes were off by these amounts: static permittivity −31 to +145% (8 values).", "For ZrO2 and its alloys alone, the sizes were off by these amounts: static permittivity −11 to +27% (6 values); optical permittivity +9% (1 value).", "Laboratories differ by up to about half on these permittivities. Stiffnesses, piezoelectric constants, strained films and uncompensated vacancies weren't checked against measurements.", "Against denser k-meshes, in one or two doped cells, the semilocal permittivities, stiffnesses and e33 moved by 0.2% at most, and the shears' e by under 2%, but the one k-point splits tetragonal HfO2's two equal principal values by up to 6%.", "In 16 polar cells VASP, along our DFT code's patterns of shifts, differed on average by 2.9% in the ions' part of ε33, 3.7% in e33 and 0.6% in C33.", "In 3 doped hafnias, the standard deviation between two or three quasi-random arrangements was 0 to 2% in the monoclinic phase's mean static permittivity, 1 to 5% in the polar one's, 18 to 39% in the tetragonal one's and 7 to 43% in e33.", "In 5 doped zirconias, the standard deviation between two or three quasi-random arrangements was 0 to 1% in the monoclinic phase's mean static permittivity, 1 to 10% in the polar one's, 2 to 7% in the tetragonal one's and 3 to 32% in e33."], "doubts": ["Some of these results are doubtful; see the notes after them."], "phases": {"polar orthorhombic (Pca2₁)": {"mean_static_permittivity": {"r²SCAN+rVV10": 36.8, "r²SCAN": 37.6, "PBEsol": 37.2, "LDA": 32.5}, "static_permittivity_11_22_33": {"r²SCAN+rVV10": [23.0, 41.0, 46.5], "r²SCAN": [21.7, 44.4, 46.8], "PBEsol": [28.3, 43.6, 39.6], "LDA": [27.4, 37.2, 32.7]}, "mean_optical_permittivity": {"r²SCAN+rVV10": 5.38, "r²SCAN": 5.26, "PBEsol": 6.04, "LDA": 6.07}, "e33_C_per_m2": {"r²SCAN+rVV10": -4.01, "PBEsol": -2.66, "LDA": -2.2}, "e31_C_per_m2": {"r²SCAN+rVV10": -5.96, "PBEsol": -4.74, "LDA": -2.77}, "e32_C_per_m2": {"r²SCAN+rVV10": -4.19, "PBEsol": -3.37, "LDA": -2.51}, "e15_C_per_m2": {"r²SCAN+rVV10": -0.92, "PBEsol": -1.01, "LDA": -0.57}, "e24_C_per_m2": {"r²SCAN+rVV10": 0.38, "PBEsol": 0.85, "LDA": 1.04}, "d33_pm_per_V": {"r²SCAN+rVV10": -14.2, "PBEsol": -4.4, "LDA": -3.4}, "d31_pm_per_V": {"r²SCAN+rVV10": -58.9, "PBEsol": -22.1, "LDA": -6.2}, "d32_pm_per_V": {"r²SCAN+rVV10": -5.1, "PBEsol": -5.2, "LDA": -3.6}, "d15_pm_per_V": {"r²SCAN+rVV10": -46.6, "PBEsol": -21.5, "LDA": -7.5}, "d24_pm_per_V": {"r²SCAN+rVV10": 6.1, "PBEsol": 11.3, "LDA": 13.3}, "d33f_pm_per_V": {"r²SCAN+rVV10": -12.82, "PBEsol": -8.23, "LDA": -6.12}, "C11_C22_C33_GPa": {"r²SCAN+rVV10": [108, 322, 312], "PBEsol": [207, 334, 335], "LDA": [331, 376, 362]}, "C23_C13_C12_GPa": {"r²SCAN+rVV10": [85, -12, 26], "PBEsol": [96, 40, 64], "LDA": [119, 92, 126]}, "C44_C55_C66_GPa": {"r²SCAN+rVV10": [72, 22, 84], "PBEsol": [70, 50, 99], "LDA": [77, 76, 119]}, "Hill_bulk_and_shear_moduli_GPa": {"r²SCAN+rVV10": [86, 64], "PBEsol": [134, 83], "LDA": [193, 101]}, "gap_eV": {"r²SCAN+rVV10": 3.32, "r²SCAN": 3.49, "PBEsol": 2.74, "LDA": 2.7}, "lattice_constants_A": {"r²SCAN+rVV10": [5.311, 4.979, 5.035], "r²SCAN": [5.406, 4.983, 5.062], "PBEsol": [5.22, 4.964, 5.007], "LDA": [5.155, 4.927, 4.963]}, "no_value": {"r²SCAN": "It's unstable against some strain, so nothing that rests on its stiffness is given.", "HSE06": "It relaxed to a structure nearer to the Pbcn phase. It ended 0.10 Å rms from the pure Pbcn phase, with 0 atoms over 0.7 Å from its sites, and 1% of the way to the monoclinic phase."}, "what_explains_them_in_r²SCAN+rVV10": {"volume_per_cation_site_A3": 33.28, "density_g_per_cm3": 5.607, "by_element": {"Ti": {"coordination": 5.3, "bond_A": 1.964, "bader_charge_e": 2.36, "mean_born_charge_e": 5.44, "shift_against_O_pm_per_MV_per_cm": 1.64, "shift_against_O_pm_per_percent_of_strain": -2.51}, "Zr": {"coordination": 6.3, "bond_A": 2.123, "bader_charge_e": 2.69, "mean_born_charge_e": 5.47, "shift_against_O_pm_per_MV_per_cm": 1.71, "shift_against_O_pm_per_percent_of_strain": -2.29}, "O": {"coordination": 3.0, "bond_A": 2.076, "bader_charge_e": -1.3, "mean_born_charge_e": -2.73}}, "largest_shear_stress_that_the_held_shape_leaves_GPa": 0.7, "anions'_mean_polar_shift_A": 0.192, "effective_polar_frequency_per_cm": 262, "ions'_part_of_the_permittivity_33": {"linear": 41.1, "between fields of ±1 MV/cm": 41.5}, "with_the_ions_clamped": {"e33_C_per_m2": 0.57, "C33_GPa": 435}, "ions'_part_of_e33_C_per_m2": {"linear": -4.58, "between strains of ±0.5%": -4.63}}}, "tetragonal (P4₂/nmc)": {"not_found": "It relaxed to a structure nearer to the polar phase. It ended 0.34 Å rms from the pure polar phase, with 6 atoms over 0.7 Å from its sites, and 47% of the way to the tetragonal phase."}, "monoclinic (P2₁/c)": {"mean_static_permittivity": {"r²SCAN+rVV10": 24.5, "r²SCAN": 25.1, "PBEsol": 24.6, "LDA": 23.3, "HSE06": 23.2}, "static_permittivity's_principal_values": {"r²SCAN+rVV10": [18.0, 25.1, 30.3], "r²SCAN": [18.4, 24.6, 32.2], "PBEsol": [18.7, 25.2, 29.9], "LDA": [17.7, 24.4, 27.7], "HSE06": [18.2, 23.0, 28.3]}, "mean_optical_permittivity": {"r²SCAN+rVV10": 5.3, "r²SCAN": 5.24, "PBEsol": 5.78, "LDA": 5.81, "HSE06": 4.79}, "Hill_bulk_and_shear_moduli_GPa": {"r²SCAN+rVV10": [154, 79]}, "gap_eV": {"r²SCAN+rVV10": 3.16, "r²SCAN": 3.2, "PBEsol": 2.78, "LDA": 2.76, "HSE06": 4.53}, "lattice_constants_A": {"r²SCAN+rVV10": [5.265, 5.053, 5.138], "r²SCAN": [5.306, 5.078, 5.131], "PBEsol": [5.25, 5.046, 5.134], "LDA": [5.189, 5.0, 5.102], "HSE06": [5.297, 5.074, 5.107]}, "what_explains_them_in_r²SCAN+rVV10": {"angles_deg": [90.0, 90.0, 99.2], "volume_per_cation_site_A3": 33.74, "density_g_per_cm3": 5.531, "by_element": {"Ti": {"coordination": 5.8, "bond_A": 1.999, "bader_charge_e": 2.35, "mean_born_charge_e": 5.17, "shift_against_O_pm_per_MV_per_cm": 0.91}, "Zr": {"coordination": 6.7, "bond_A": 2.13, "bader_charge_e": 2.68, "mean_born_charge_e": 5.4, "shift_against_O_pm_per_MV_per_cm": 0.6}, "O": {"coordination": 3.3, "bond_A": 2.097, "bader_charge_e": -1.3, "mean_born_charge_e": -2.67}}, "largest_shear_stress_that_the_held_shape_leaves_GPa": 0.3, "effective_polar_frequency_per_cm": 326, "ions'_part_of_the_permittivity_33": {"linear": 19.8, "between fields of ±1 MV/cm": 19.8}}}}, "changes": {"from": "ZrO2, stress-free", "the polar phase's mean static permittivity": {"r²SCAN+rVV10": 11.8, "r²SCAN": 11.8, "PBEsol": 10.8, "LDA": 8.0, "methods_agree_on_the_sign": "yes"}, "the polar phase's e33, in C/m²": {"r²SCAN+rVV10": -2.35, "PBEsol": -1.1, "LDA": -0.42, "methods_agree_on_the_sign": "yes"}, "the polar phase's d33 with its plane clamped, in pm/V": {"r²SCAN+rVV10": -8.39, "PBEsol": -3.94, "LDA": -1.36, "methods_agree_on_the_sign": "yes"}, "the monoclinic phase's mean static permittivity": {"r²SCAN+rVV10": 4.7, "r²SCAN": 5.0, "PBEsol": 4.0, "LDA": 3.8, "HSE06": 4.0, "methods_agree_on_the_sign": "yes"}}, "r²SCAN+rVV10_structure_of_the_polar_phase": {"cell_A": [[10.621, 0.0, 0.0], [0.0, 9.957, 0.0], [0.0, 0.0, 10.07]], "fractional_positions": {"Ti": "0.9778 0.9999 0.0000; 0.7745 0.4964 0.7403; 0.5175 0.7338 0.7366; 0.4696 0.4973 0.4876; 0.5270 0.2499 0.2524; 0.2746 0.5030 0.7460; 0.2648 0.4878 0.2515; 0.2250 0.2542 0.9917", "Zr": "0.9889 0.9925 0.5021; 0.0139 0.7598 0.7532; 0.0175 0.7600 0.2477; 0.9792 0.4948 0.9979; 0.9892 0.4959 0.5017; 0.0094 0.2559 0.7564; 0.0174 0.2568 0.2528; 0.7594 0.9872 0.7497; 0.7663 0.9956 0.2471; 0.7295 0.7506 0.9919; 0.7364 0.7557 0.4966; 0.7655 0.4935 0.2542; 0.7319 0.2599 0.0043; 0.7371 0.2617 0.5080; 0.4902 0.9934 0.9891; 0.4866 0.9903 0.5077; 0.5145 0.7617 0.2485; 0.4789 0.4838 0.0168; 0.5144 0.2597 0.7508; 0.2627 0.9918 0.7564; 0.2676 0.0034 0.2457; 0.2370 0.7548 0.0055; 0.2389 0.7560 0.4990; 0.2369 0.2627 0.5115", "O": "0.8540 0.8533 0.8716; 0.8897 0.8563 0.6238; 0.8617 0.8580 0.3726; 0.8999 0.8678 0.1199; 0.9303 0.5902 0.8200; 0.8160 0.5903 0.5774; 0.9309 0.5964 0.3272; 0.8166 0.5956 0.0790; 0.8427 0.3645 0.8689; 0.8970 0.3613 0.6251; 0.8586 0.3599 0.3767; 0.8922 0.3568 0.1243; 0.9279 0.0902 0.8380; 0.8246 0.0972 0.5858; 0.9312 0.0947 0.3311; 0.8232 0.0943 0.0749; 0.5968 0.8652 0.8636; 0.6382 0.8826 0.6206; 0.6118 0.8982 0.3705; 0.6448 0.8902 0.1162; 0.6811 0.6349 0.8137; 0.5613 0.6416 0.5747; 0.6786 0.6579 0.3250; 0.5666 0.6526 0.0776; 0.5904 0.3728 0.8961; 0.6584 0.3835 0.6533; 0.5936 0.3901 0.3948; 0.6418 0.3894 0.1379; 0.6695 0.1343 0.8476; 0.5784 0.1506 0.5850; 0.6847 0.1640 0.3267; 0.5683 0.1522 0.0956; 0.3496 0.8655 0.8840; 0.3951 0.8469 0.6336; 0.3628 0.8691 0.3763; 0.3963 0.8706 0.1254; 0.4321 0.6023 0.8255; 0.3171 0.5920 0.5870; 0.4280 0.6036 0.3405; 0.3188 0.5931 0.0948; 0.3379 0.3697 0.8891; 0.3981 0.3666 0.6278; 0.3393 0.3888 0.3924; 0.4048 0.3629 0.1601; 0.4282 0.0954 0.8239; 0.3245 0.0929 0.5800; 0.4344 0.1172 0.3322; 0.3148 0.1128 0.0685; 0.1007 0.8908 0.8863; 0.1415 0.8902 0.6296; 0.1137 0.8868 0.3790; 0.1510 0.8838 0.1341; 0.1835 0.6392 0.8255; 0.0696 0.6618 0.5738; 0.1845 0.6402 0.3256; 0.0684 0.6541 0.0733; 0.0912 0.3689 0.8987; 0.1492 0.3979 0.6479; 0.1047 0.3849 0.3857; 0.1570 0.3787 0.1369; 0.1810 0.1573 0.8332; 0.0738 0.1558 0.5847; 0.1805 0.1545 0.3360; 0.0672 0.1383 0.0767"}}, "notes_on_the_results": {"doubts": ["In r²SCAN the polar cell lies 33% of the way from the pure phase to the monoclinic phase, so its piezoelectric constants can be far from an undistorted one's.", "In r²SCAN the polar cell would deform if it were wholly free, so its permittivity is only that of a held cell.", "The polar phase's softest strain has a modulus of 20 GPa in r²SCAN+rVV10, 48 GPa in PBEsol and 75 GPa in LDA, so the constants d that involve it are uncertain.", "The methods disagree widely on the polar phase's e33, in C/m²: from -4.01 to -2.2."]}, "run_times": ["one phase's search with PET-MAD, and its r²SCAN+rVV10 relaxations in our DFT code, 6 runs (96 atoms): 206 to 380 s each on 8 vCPUs (AMD EPYC).", "r²SCAN+rVV10 relaxations and responses to fields and strains, for 2 phases, in our DFT code (96 atoms): 2,474 s on 16 vCPUs (AMD EPYC).", "the phases relaxed again in r²SCAN, in our DFT code, with steps from PET-MAD (96 atoms): 124 s on 8 vCPUs (AMD EPYC).", "r²SCAN relaxations and responses to fields and strains, for 2 phases, in our DFT code (96 atoms): 1,222 s on 16 vCPUs (AMD EPYC).", "the phases relaxed again in PBEsol, in our DFT code, with steps from PET-MAD (96 atoms): 76 s on 8 vCPUs (AMD EPYC).", "PBEsol relaxations and responses to fields and strains, for 2 phases, in our DFT code (96 atoms): 864 s on 16 vCPUs (AMD EPYC).", "the phases relaxed again in LDA, in our DFT code, with steps from PET-MAD (96 atoms): 108 s on 8 vCPUs (AMD EPYC).", "LDA relaxations and responses to fields and strains, for 2 phases, in our DFT code (96 atoms): 805 s on 16 vCPUs (AMD EPYC).", "HSE06 relaxations and responses to fields and strains, for 2 phases, in our DFT code (96 atoms): 284 s on one H200."]}